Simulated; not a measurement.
{"formula": "HoTl", "space_group": "Pm-3m", "property": "phonon spectrum", "method": {"name": "harmonic phonons by finite displacements in r²SCAN", "program": "Our DFT code for the forces and phonopy 4.13 for the interpolation, with our own scripts for the force constants and sums", "known_error": "In our tests on crystals that r²SCAN makes metals without moments, the entropy at 298 K was typically 2% from the measured one and at worst 13% too low (13 crystals), the highest optical frequency at Γ, without any longitudinal shift, typically 4% and at worst 14% (14), and the zone's boundary wasn't tested."}, "notes": ["The force constants are from frozen waves at 5 distinct wavevectors, on a superlattice that is at least 10 Å across.", "The electrons are smeared by 0.15 eV, which weakens any anomaly that comes from the Fermi surface.", "The sums over the modes are given whether or not the crystal survives to each temperature, and leave out anharmonicity, thermal expansion and the electrons' part.", "The sums also lack the part of the 4f electrons that are held in the core.", "The k-points can move a metal's low modes far: in our tests a denser mesh raised one by half in one metal, and made a large imaginary one real in another.", "An instability that the Fermi surface causes between the calculated wavevectors could be missed, as could a weak one to a uniform strain.", "The Debye temperature is that of a Debye spectrum with the same mean frequency, and can lie far from the usual one, which rests on the sound waves.", "A negative frequency is an imaginary one.", "The vibrations are calculated without spin–orbit coupling, which can shift them with such heavy atoms.", "Our tests of these vibrations against measurement had no crystal with a partly filled 4f shell in the core.", "The remaining notes are on the crystal's structure and ground state.", "A real form can lie above another if it is made at high pressure or temperature. DFT can also misrank two forms, as r²SCAN puts rutile above anatase, and hcp Co above bcc.", "Ho is calculated as trivalent, with its 4f electrons held in the core, so their moment and levels are left out. Its PAW file is pslibrary's, regenerated with an added f projector that was set by agreement with VASP.", "The ground state's values with spin–orbit coupling are our DFT code's without it, plus the changes that VASP finds in r²SCAN, since our DFT code can't add it with our PAW files that hold 4f electrons in the core."], "caution": "Some of these results are doubtful; see the notes after them.", "structure": {"cell": {"a": 3.75}, "sites": [["Ho", "1a", 0, 0, 0], ["Tl", "1b", 0.5, 0.5, 0.5]], "relaxed_in": "r²SCAN", "starting_structure": "a measured one from the Crystallography Open Database"}, "values": {"has_imaginary_modes": false, "highest_frequency_cm-1": 130, "optical_frequencies_at_gamma_cm-1": [82, 82, 82], "frequencies_at_zone_boundary_cm-1": {"M": [42, 42, 50, 58, 130, 130], "X": [53, 53, 69, 69, 86, 106], "R": [84, 84, 84, 98, 98, 98]}, "dispersion_cm-1": {"(ζ, 0, 0)": {"ζ = 0": [0, 0, 0, 82, 82, 82], "ζ = 1/8*": [14, 14, 31, 81, 81, 86], "ζ = 1/4*": [29, 29, 59, 78, 78, 95], "ζ = 3/8*": [45, 45, 73, 73, 79, 103], "ζ = 1/2": [53, 53, 69, 69, 86, 106]}, "(ζ, ζ, 0)": {"ζ = 0": [0, 0, 0, 82, 82, 82], "ζ = 1/8*": [-3, 18, 48, 79, 80, 89], "ζ = 1/4*": [18, 36, 67, 72, 92, 107], "ζ = 3/8*": [35, 49, 52, 60, 120, 123], "ζ = 1/2": [42, 42, 50, 58, 130, 130]}, "(ζ, ζ, ζ)": {"ζ = 0": [0, 0, 0, 82, 82, 82], "ζ = 1/8*": [14, 14, 58, 75, 88, 88], "ζ = 1/4": [39, 39, 56, 98, 98, 100], "ζ = 3/8*": [60, 68, 68, 102, 102, 111], "ζ = 1/2": [84, 84, 84, 98, 98, 98]}}, "density_of_states": {"bin_width_cm-1": 10, "percent_of_modes": [1, 2, 3, 6, 13, 15, 12, 10, 7, 6, 10, 11, 4]}, "mean_frequency_cm-1": 72, "mean_frequency_by_element_cm-1": {"Ho": 80, "Tl": 64}, "debye_temperature_of_the_mean_frequency_K": 139, "widest_gap_cm-1": 0, "zero_point_energy_meV_per_atom": 13.4, "vibrational_free_energy_meV_per_atom": {"50 K": 11, "100 K": 0, "200 K": -38, "298 K": -89, "600 K": -288, "1000 K": -612}, "vibrational_entropy_J_per_K_mol_atoms": {"50 K": 13.7, "100 K": 27.8, "200 K": 44.1, "298 K": 53.9, "600 K": 71.3, "1000 K": 84.0}, "isochoric_heat_capacity_J_per_K_mol_atoms": {"50 K": 17.4, "100 K": 22.6, "200 K": 24.3, "298 K": 24.7, "600 K": 24.9, "1000 K": 24.9}, "isochoric_specific_heat_at_298_K_J_per_g_K": 0.134, "mean_on_site_force_constant_N_per_m": {"Ho": 71, "Tl": 59}, "rms_displacement_along_one_axis_at_298_K_Å": null, "rms_displacement_along_one_axis_at_0_K_Å": null}, "ground_state": {"method": "r²SCAN", "program": "our DFT code", "energy_above_hull_meV_per_atom": 18, "magnetic_order_without_4f_moments": "none"}, "notes_on_the_results": {"notes": ["No mode is imaginary at the wavevectors that were calculated. Between them the interpolation dips to 3i cm⁻¹ in a few modes, which is probably its own error.", "The zone's boundary is listed only where a wave doubles the cell. The softest mode there has 64% of its kinetic energy on Tl and 36% on Ho. Tl moves furthest.", "The spectrum has no gap wider than 6 cm⁻¹.", "The displacements are unsettled and may be far off, and the sums at 50 to 200 K are less sure than the rest, since they rest on the longest waves, which the interpolation makes too soft.", "The dispersion's lines are in the reciprocal axes of the conventional cell, and run from Γ up to the wave that doubles the primitive cell. A point with * is interpolated, which is least sure for the lowest branches, and can make a real mode imaginary. Here the interpolation may well make the lowest modes too soft.", "The remaining notes are on the crystal's structure and ground state.", "The crystal lies 18 meV per atom above another structure of this formula, one built by analogy with a form of HoGa, in space group Cmcm."]}, "run_times": {"this_property": ["Our DFT code, r²SCAN single point (2 atoms, 5,488 k-points): 15 s on 4 vCPUs (Intel Xeon).", "Our DFT code, r²SCAN single point, 6 runs: from 28 s (2 atoms, 5,488 k-points) to 94 s (8 atoms, 1,372 k-points) on 16 vCPUs (Intel Xeon), summing to 6.0 min.", "phonopy, phonon spectrum and thermal properties from given force constants (2 atoms): 1 s on 4 vCPUs (Intel Xeon).", "phonopy, phonon density of states from given force constants (2 atoms): 1 s on 4 vCPUs (Intel Xeon).", "phonopy, phonon dispersion from given force constants (2 atoms): 1 s on 4 vCPUs (Intel Xeon).", "Together these used 98 vCPU-minutes."]}}